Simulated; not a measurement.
{"formula": "Ba3Ru2O9", "space_group": "R-3c", "property": "magnetic moments under pressure", "method": {"name": "r²SCAN, from cells of slightly less and more volume with the shape and atoms relaxed, at 0 K", "program": "dft", "known_error": "In our tests of r²SCAN on three strongly magnetic metals, the net moment's fall with pressure was within 12% of the measured one in two of them, but three times too small in YFe₂, and in 29 crystals whose d ln m/d ln V was 1 or more, another meta-GGA found no magnetic order in half, and typically differed by a factor of two in the rest."}, "notes": ["The remaining notes are on the crystal's structure and ground state.", "Without a U, r²SCAN can turn an insulating oxide or halide with moments into a metal.", "r²SCAN can give a metal moments that are too large, or that the real one lacks, and can choose the wrong order."], "caution": "The crystal's structure or ground state is in some doubt; see the notes after the results.", "values": {"log_moment_slope_with_log_volume": 0.1, "hydrostatic_bulk_modulus_GPa": 79.6}, "structure": {"cell": {"a": 10.013, "c": 13.894}, "sites": [["Ba", "18e", 0.3329, 0, 0.25], ["Ru", "12c", 0, 0, 0.1476], ["O", "18e", 0.853, 0, 0.25], ["O", "36f", 0.0003, 0.1613, 0.4126]], "relaxed_in": "r²SCAN", "starting_structure": "a calculated one from the Alexandria database"}, "ground_state": {"method": "r²SCAN", "program": "dft", "energy_above_hull_meV_per_atom": 0, "magnetic_order": "ferromagnetic"}, "notes_on_the_results": {"notes": ["With 2% less and more volume (steps of 0.02 in ln V), and the shape and atoms relaxed, in the same magnetic order, the pressure changes by +1.70 and −1.48 GPa, which is a bulk modulus of 79.6 GPa. Each 1% of volume changes a by 0.27% and c by 0.47%.", "The integral of the spin density's size, which is 0.30 μB per atom, changes by −0.18% when squeezed and by +0.22% when stretched, so d ln m/d ln V is 0.10. The net moment doesn't change.", "The remaining notes are on the crystal's structure and ground state.", "The Ru ions lie on a symmetry axis and, by a rough count from the net moment, may have their d level partly filled. Uniform strains that split it led to no clearly lower state, but no run started from a Jahn–Teller distortion that alternates from ion to ion. So r²SCAN could have missed a gap that needs such a distortion, or an order of the orbitals or charges.", "The ground state leaves out spin–orbit coupling, which is strong on Ru, and can change or remove the moments, and with them the order and any gap."]}, "run_times": {"this_property": ["r²SCAN relaxation in a fixed cell, 7 runs (28 atoms, 256 k-points, spin-polarised): from 29 s (1 step) to 73 s (5 steps) on 16 vCPUs (AMD EPYC), summing to 5.8 min."]}}